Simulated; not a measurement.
{"formula": "Cd2SnSiAs4", "space_group": "I-4", "property": "point defect", "of": {"defect": "As vacancy"}, "method": {"name": "r²SCAN+rVV10 supercell at one k-point, searched from several starting structures in PBEsol, corrected for its size, and set against HSE06's band edges", "program": "VASP 6.6.1, with our DFT code for the band edges and the permittivity, and pydefect 0.10.1 for the correction", "known_error": "Seven anion vacancies' levels were 0.6 eV from measured ones on average; formation energies were 0.5 eV off for Schottky and Frenkel pairs, nearly all in halides, and a like calculation of neutral oxygen vacancies was 0.8 eV off."}, "notes": ["Charges from +3 to −3 were calculated, in a supercell of 48 atoms whose images lie 11.1 Å apart. There, at one mean-value k-point, away from Γ, VASP relaxed 21 defect structures with PBEsol, and then, with r²SCAN+rVV10, the best at each charge that the defect held. A relaxation stops, often at its first step in the second functional, once it is predicted to gain under 4 meV more in the first or 8 meV in the second, and that gain is counted. One that runs out of steps may have up to 50 meV left. The size correction (after Kumagai and Oba) uses a static permittivity of 15.1 to 15.3 by axis."], "caution": "Some of these results are doubtful; see the notes after them.", "structure": {"cell": {"a": 6, "c": 11.447}, "sites": [["Cd", "2a", 0, 0, 0], ["Cd", "2c", 0, 0.5, 0.25], ["Sn", "2b", 0, 0, 0.5], ["Si", "2d", 0, 0.5, 0.75], ["As", "8g", 0.2279, 0.2697, 0.6333]], "relaxed_in": "r²SCAN+rVV10", "starting_structure": "a calculated one, made by putting other elements into a structure from the Materials Project or the Crystallography Open Database and relaxing it with the learned potential PET-OMat"}, "values": {"host_band_gap_eV": 0.91, "stable_charges": [1, 0, -1], "transition_levels": [{"charges": "+1/0", "above_valence_band_eV": 0.54, "below_conduction_band_eV": 0.38}, {"charges": "0/-1", "above_valence_band_eV": 0.56, "below_conduction_band_eV": 0.35}], "formation_energy_with_fermi_level_at_valence_band_top_eV": {"+3": 2.0, "+2": 1.67, "+1": 1.31, "0": 1.84, "-1": 2.41, "-2": 3.79}, "formation_energy_with_fermi_level_in_mid_gap_eV": 1.76, "growth_for_these_energies": {"favours_the_defect": "most", "chemical_potentials_from_elements_at_0_K_eV": {"As": -0.36}, "in_equilibrium_with": ["elemental Cd", "elemental Sn", "solid CdSiAs₂ from the Materials Project"]}, "opposite_growth": {"chemical_potentials_from_elements_at_0_K_eV": {"As": 0.0}, "in_equilibrium_with": ["elemental As"], "adds_to_formation_energy_eV": 0.36}, "unpaired_electrons": {"+1": 0, "0": 1, "-1": 0}, "capture_of_a_carrier": {"charge_before": 0, "captures": "hole", "zero_phonon_line_eV": 0.54, "relaxation_energy_eV": 0.2, "mean_phonon_energy_meV": 20, "huang_rhys_factor": 10.3, "classical_barrier_to_nonradiative_capture_eV": 0.14, "emission_peak_if_radiative_eV": 0.33, "emission_width_at_300_K_eV": 0.25}}, "ground_state": {"method": "r²SCAN+rVV10", "program": "our DFT code", "energy_above_hull_meV_per_atom": 2, "magnetic_order": "none"}, "notes_on_the_results": {"notes": ["Aligned by the mean electrostatic potential, HSE06's valence-band top lies 0.16 eV below r²SCAN+rVV10's, and its conduction-band bottom 0.18 eV above r²SCAN+rVV10's, whose gap is 0.57 eV with the supercell's settings. These values leave out spin–orbit coupling, which narrows the ground state's gap by 0.07 eV. Unless it is said below, a deep level stays put while those edges move, so its depth changes by that edge's shift.", "At a charge of +1, its nearest Si (at first 2.36 Å away) moves about 0.3 Å outwards, its nearest Sn (at first 2.61 Å away) moves about 0.6 Å inwards, and its 2 nearest Cd (at first 2.63 to 2.66 Å away) move about 0.25 Å outwards. At a charge of 0, with one unpaired electron, its nearest Si (at first 2.36 Å away) moves about 0.1 Å inwards, its nearest Sn (at first 2.61 Å away) moves about 0.6 Å inwards, and its 2 nearest Cd (at first 2.63 to 2.66 Å away) move about 0.25 Å outwards. At a charge of −1, one Cd atom nearby moves 1.2 Å towards the site, and then has 1 Si at 2.78 Å, 3 As at 2.95 to 3.00 Å, 1 Sn at 3.08 Å and 1 Cd at 3.54 Å.", "At a charge of +3 it or the atoms near it can rearrange, but the best such structure that was found misses being stable by 0.70 eV where it comes nearest: its nearest Si (at first 2.36 Å away) moves about 0.5 Å outwards, its nearest Sn (at first 2.61 Å away) moves about 0.55 Å outwards, and its 2 nearest Cd (at first 2.63 to 2.66 Å away) move about 0.4 Å outwards.", "These energies put the crystal 2 meV per atom above its competing phases of other formulas, which is within the functional's error, so it is taken as level with them, which narrows the chemical potentials' range or fixes them.", "At a charge of 0 the defect can capture a hole from the valence-band top, which frees 0.54 eV. The atoms then move, by 3.2 amu^½ Å in mass-weighted distance, and give 0.20 eV to phonons, so the emission peaks at 0.33 eV. Of that relaxation, 0.02 eV is the correction for the cell's size, mostly for the ions' polarisation beyond it. The motion and its forces are only those within the cell. By the forces that set off that motion, the phonons' mean energy is 20 meV, and so the Huang–Rhys factor is 10. That makes the band 0.15 eV wide at half its height in the cold, and 0.25 eV at 300 K. The two states' parabolas cross 0.14 eV up, which is the classical barrier to capture without light. Any error in HSE06's gap passes into these energies. Stiff modes rule the phonons' mean energy, so the Huang–Rhys factor is a lower bound. In our tests in GaN, this method's emission peaks were 0.15 to 0.9 eV too low.", "With the Fermi level at the valence-band top, the formation energy is 5.28 eV at a charge of −3. By these runs that charge is never stable, and in a larger cell the defect may not keep it.", "The charge 0 is stable by only 0.01 eV, which is within this method's error, so it may not be stable at all. Only the nearest neighbours are listed, so longer bonds may be left out.", "The remaining notes are on the crystal's structure and ground state.", "At its size, the gap in r²SCAN+rVV10 is typically 20 to 40% too narrow, by our tests, and can be under half the real one."]}, "run_times": {"this_property": ["Our DFT code, r²SCAN single point, 2 runs (8 atoms): 10 s (4×4×4 k-mesh) and 17 s (200 k-points) on 4 vCPUs (AMD EPYC).", "Our DFT code, r²SCAN single point with band energies, 3 runs (8 atoms, 5×5×5 k-mesh): from 9 s (bands at 4 k-points) to 34 s (bands at 97 k-points) on 4 vCPUs (AMD EPYC), summing to 54 s.", "Our DFT code, HSE06 single point with band energies (8 atoms, 75 k-points, bands at 3 k-points): 76 s on 16 vCPUs (AMD EPYC).", "Our DFT code, r²SCAN DFPT Γ-point phonons, permittivity and Born charges with their ground state (8 atoms, 200 k-points, further k-points of its own for the field's response): 2.5 min on 16 vCPUs (AMD EPYC).", "pydefect, finite-size charge corrections, 26 runs: 2 to 5 s each on 4 vCPUs, summing to 76 s.", "Its runs, timed or not, include those on the perfect crystal, and any on an element, but not those behind its hull of competing phases."]}}